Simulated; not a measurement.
{"step": "NHNH* → 2 NH*", "face": "Ir(111)", "about": "Part of a network of reactions for the thermal atomic layer deposition of Ir on itself. The slab was cut from the crystal at rev-vdW-DF2's lattice (a = 3.859 Å), and is 11.1 Å thick, with its lowest 67% of atoms held. In rev-vdW-DF2's tests of this slab with Cl, CO and an adatom, a finer k-mesh than the energies' moved an energy of adsorption by up to 0.02 eV (1.0%), a wider cell (where the site was the same) by 0.05 eV (2.3%), and more held layers by 0.06 eV (2.9%), where the percentages are of those energies' mean size.", "method": "Plane-wave PAW DFT in our DFT code. rev-vdW-DF2 made the structures and vibrations, from starts that learned potentials proposed, and r²SCAN+rVV10, optB88-vdW and RPBE are single points on those structures. optB88-vdW is close kin to rev-vdW-DF2, so their agreement shows little, and RPBE has no dispersion, so it binds large fragments too weakly. A star marks what is adsorbed. Each fragment is alone in its cell on a clean face, where a film that grows is crowded and rough. Energies are electronic, with no zero-point energy unless they say so. The slab is Ir96, with its lowest 64 atoms held, in a cell of 1.03 nm² by 27.5 Å, with a dipole correction. Its k-mesh is 2×2 shifted for structures and 3×3 shifted for energies, which are extrapolated from a Gaussian smearing of 0.2 eV. Each energy had a search for lower electronic states. rev-vdW-DF2's also tested for a magnet, and the other methods have spin only where it found one. Wavenumbers are with the slab held still, so by the reduced mass the stretch of a bond to one of its atoms is too low, by up to about half where that atom is much the lighter. Reactants and products are each at their lowest found, and apart, from runs that aren't among those timed here. Free molecules and solids were relaxed in rev-vdW-DF2 too, in cells and meshes of their own, and each method has one cutoff for them and the slab. Atoms count as bonded within 1.22 times the sum of their covalent radii plus 0.1 Å, and hollows of different stacking aren't told apart.", "search": "The learned potential PET-MAD began 18 scans and 40 guesses with the bonds half made, and refined the lowest, which it also tried at 24 other places. Another learned potential climbed from 32 copies of the lowest tops. DFT tried 2 of the lowest paths, and a lower one may exist. Moves between sites and conformers are taken to be faster than the step. One calculator jumped between all these structures, which is the likely cause of any warning on its trajectory's energy.", "known_errors": ["Against 15 barriers of small molecules on Ru, Rh, Ir and NiAl, derived from measurements (three are those of functionals that match molecular beams, one of them RPBE), the mean absolute error was 0.41 eV (46% of the mean size) in rev-vdW-DF2, 0.50 (55%) in r²SCAN+rVV10, 0.35 (39%) in optB88-vdW and 0.16 (18%) in RPBE. On average rev-vdW-DF2 put the 7 from the gas 0.56 eV (77%) too low, the 5 splittings on the surface 0.29 eV (31%) too low and the 3 recombinations 0.28 eV (22%) too high. In rev-vdW-DF2, 29 differences between them of over 0.2 eV (0.87 on average) were 58% off, and 86% had the right sign. So rev-vdW-DF2 missed our pass mark (0.2 eV and 25%, with differences under 50% off and 85% right in sign). RPBE met it. Trends between faces are barely tested. No measured case had a halogen, a precursor or a large ligand, or was on Mo or a silicide.", "A random 162 steps were searched again on PET-MAD alone, about three times as hard and from another seed. In rev-vdW-DF2 its top was over 0.1 eV lower (about 14% of a typical barrier) in 24, and that much higher in 11. Only 10 of the lower ones were converged saddles that lead to the products, and those were at most 0.5 eV lower.", "As a test of the program alone, VASP made r²SCAN+rVV10 single points on the same structures for 1099 steps of smaller fragments without spin. Its barriers differed from our DFT code's by a mean 0.004 eV (0.6% of their mean size), and by at most 0.03."], "outcome": "The top is a saddle that was converged on DFT's forces, with a negative curvature along its mode. DFT relaxations from its two sides gave the structures before and after it. Those could stop at 0.05 eV/Å, so either may be a shelf and no true minimum.", "top_above_the_reactants_eV": {"rev-vdW-DF2": 1.05, "r²SCAN+rVV10": 1.09, "optB88-vdW": 1.09, "RPBE": 1.21, "range": "0.16 eV, 14% of their mean size (0.04 eV without RPBE)"}, "top_above_the_free_molecule_eV": {"rev-vdW-DF2": -1.1, "r²SCAN+rVV10": -1.31, "optB88-vdW": -0.98, "RPBE": -0.07, "range": "1.24 eV, 143% of their mean size (0.33 eV without RPBE)", "signs": "agree"}, "reaction_energy_eV": {"rev-vdW-DF2": -1.52, "r²SCAN+rVV10": -1.66, "optB88-vdW": -1.49, "RPBE": -1.36, "range": "0.30 eV, 20% of their mean size (0.17 eV without RPBE)", "signs": "agree"}, "rates": {"about": "By transition-state theory, at kT/h over the highest in free energy of the top and the two sides, with no tunnelling, diffusion or count of equivalent paths. Where two fragments meet, a constant is per site, and is to be multiplied by both coverages. The adsorbate's atoms vibrate harmonically on a rigid slab, with imaginary modes and those under 50 cm⁻¹ raised to that, which understates the entropy of what is loosely bound.", "°C": [200, 300, 400], "forward": {"rev-vdW-DF2_zero_point_change_to_the_top_eV": -0.1, "rev-vdW-DF2_prefactor_over_the_top_at_300_°C_per_s": "4.9e+12", "log10_rate_constant_per_s": {"rev-vdW-DF2": [2.5, 4.3, 5.6], "r²SCAN+rVV10": [2.2, 4.0, 5.4], "optB88-vdW": [2.2, 4.1, 5.4], "RPBE": [0.8, 2.9, 4.4], "range": [1.7, 1.4, 1.2], "range_without_RPBE": [0.3, 0.3, 0.2]}}, "backward": {"rev-vdW-DF2_zero_point_change_to_the_top_eV": -0.06, "rev-vdW-DF2_prefactor_over_the_top_at_300_°C_per_s": "1.6e+13", "log10_rate_constant_per_s": {"rev-vdW-DF2": [-13.6, -8.9, -5.5], "r²SCAN+rVV10": [-15.4, -10.3, -6.8], "optB88-vdW": [-13.7, -8.9, -5.6], "RPBE": [-13.6, -8.8, -5.5], "range": [1.8, 1.5, 1.3], "range_without_RPBE": [1.8, 1.4, 1.3]}}, "from_the_gas": {"about": "Of an ideal gas that is trapped at every collision, and then either leaves or takes this step, on 15 sites a nm².", "collisions_per_site_and_s_at_10_Pa": [15000.0, 13000.0, 12000.0], "log10_chance_per_collision": {"rev-vdW-DF2": [0.0, 0.0, 0.0], "r²SCAN+rVV10": [0.0, 0.0, 0.0], "optB88-vdW": [0.0, 0.0, 0.0], "RPBE": [-3.6, -3.7, -3.7], "range": [3.6, 3.7, 3.7], "range_without_RPBE": [0.0, 0.0, 0.0]}}}, "in_rev-vdW-DF2": {"apart": {"NHNH*": "N to 1 Ir (×2)", "NH*": "N to 3 Ir"}, "along_the_path": {"before": {"eV_against_the_top_on_the_structures_mesh": -0.61, "parting_N1–N3_Å": 1.39, "bonded": "N to 2 Ir (×2)"}, "top": {"eV_against_the_top_on_the_structures_mesh": 0.0, "parting_N1–N3_Å": 1.84, "bonded": "N to 2 Ir (×2)"}, "after": {"eV_against_the_top_on_the_structures_mesh": -2.38, "parting_N1–N3_Å": 2.92, "bonded": "N to 3 Ir (×2)"}}, "at_the_top": {"bonds_to_the_slab_Å": {"N1–Ir(s)": [1.97, 2.05], "N3–Ir(s)": [1.98, 2.05]}, "own_bonds_Å": {"N1–H2": 1.03, "N3–H4": 1.03}, "bader_charge_e": -0.69, "bader_charges_e": {"N1": -0.76, "H2": 0.41, "N3": -0.76, "H4": 0.41}, "work_function_eV": {"clean": 5.75, "with_it": 4.93}, "d_band_centre_of_the_bonded_atoms_when_clean_eV": -2.13, "largest_move_of_a_slab_atom_Å": 0.19, "wavenumbers_cm-1": "522i 219 392 423 528 530 542 611 821 864 3355 3357", "structure_Å": "N1 0.00 0.00 1.53; H2 -0.08 -0.49 2.43; N3 -0.92 1.60 1.53; H4 -1.38 1.78 2.44; Ir(s) -1.52 0.18 0.18; Ir(s) 1.32 0.19 0.08; Ir(s) -0.10 2.64 0.07"}}, "notes": ["No barrier was sought between the gas and its adsorbed state."], "run_times": ["a search for a fragment's poses with the learned potential PET-MAD (100 atoms): 128 s on 16 vCPUs (AMD EPYC).", "a search for a step's saddles with the learned potential PET-MAD (100 atoms): 750 s on 16 vCPUs (AMD EPYC).", "rev-vdW-DF2 search for a saddle and its ends in our DFT code, with the learned potential PET-MAD choosing the steps (100 atoms): 1,299 s on 16 vCPUs (AMD EPYC).", "rev-vdW-DF2 relaxation of a slab in our DFT code (96 atoms): 58 s on 16 vCPUs (AMD EPYC).", "rev-vdW-DF2 single point on a slab in our DFT code, with a search for lower electronic states, 3 runs (96 to 100 atoms): 30 to 688 s each on 16 vCPUs (AMD EPYC).", "r²SCAN+rVV10 single point on a slab in our DFT code, with a search for lower electronic states, 2 runs (96 to 100 atoms): 206 to 274 s each on 16 vCPUs (AMD EPYC).", "optB88-vdW single point on a slab in our DFT code, with a search for lower electronic states, 2 runs (96 to 100 atoms): 52 to 97 s each on 16 vCPUs (AMD EPYC).", "RPBE single point on a slab in our DFT code, with a search for lower electronic states, 2 runs (96 to 100 atoms): 39 to 67 s each on 16 vCPUs (AMD EPYC).", "searches for saddles and their ends with a learned potential, and not DFT (100 atoms): 15 s on one shared H100.", "rev-vdW-DF2 force constants of an adsorbate by finite differences in our DFT code (100 atoms): 714 s on 16 vCPUs (AMD EPYC)."]}